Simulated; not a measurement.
{"formula": "U3MnSb5", "space_group": "P6_3/mcm", "property": "phonon-limited electrical resistivity", "method": {"name": "An attempt at harmonic phonons and their coupling to each spin's electrons by linear response in PBEsol, without spin–orbit coupling, and then at the Boltzmann equation with the spins held as they came out, whose result our own script scales to the converged plasma energies", "program": "dft"}, "notes": ["Magnons and disorder of the spins are left out. They add to the resistivity and mix the two spins' currents, the more so the nearer the ordering temperature is, which isn't calculated here. PBEsol treats the f electrons of U as ordinary band electrons, which is wrong where they are nearly localised. Spin–orbit coupling, which mixes the spins, is left out too, and may matter with U.", "These numbers are for spins that are held in order, which can itself make directions differ. If the real crystal orders only below 300 K, or not at all, then at 300 K its current isn't polarised, and any disordered moments may scatter more than the phonons do.", "It's in PBEsol since we don't run r²SCAN's linear response on magnets.", "The remaining notes are on the crystal's structure and ground state.", "A partly filled 5f shell has several states in r²SCAN, and a calculation can end in one that is up to 0.1 eV per atom above the lowest, with another gap and another ranking of the magnetic orders. In our tests, r²SCAN's volumes for metals with moments on uranium ran from 4% too small to 7% too large.", "DFT can miss strong correlation in the 5f bands of uranium, so the real states at the Fermi level may be quite different.", "r²SCAN can give a metal moments that are too large, or that the real one lacks, and can choose the wrong order."], "caution": "Some of these results are doubtful; see the notes after them.", "structure": {"cell": {"a": 9.31, "c": 6.16}, "sites": [["U", "6g", 0.3855, 0, 0.25], ["Mn", "2b", 0, 0, 0], ["Sb", "4d", "1/3", "2/3", 0], ["Sb", "6g", 0.7396, 0, 0.25]], "relaxed_in": "r²SCAN", "starting_structure": "a calculated one from the Materials Project"}, "values": {"resistivity_300K_microohm_cm": null}, "ground_state": {"method": "r²SCAN", "program": "dft", "energy_above_hull_meV_per_atom": 0, "magnetic_order": "ferromagnetic"}, "notes_on_the_results": {"notes": ["No value is given. It is a semimetal or a poor metal, with a plasma energy of 1.38 eV and 2.54 states per eV per atom in PBEsol for both spins together, whose few or slow carriers depend too much on the functional and the mesh.", "Its Fermi surface has features that are too fine for the mesh. The run's numbers follow all the same. They may be far off.", "The DFT code relaxed the crystal again in PBEsol, starting from the ground state's magnetic order, where its volume is 10.0% smaller. The moments within its atoms' spheres are 18% below the ground state's, and its net moment is 10.61 μB per formula unit, against the ground state's 12.00. Linear response gave its harmonic phonons and their coupling to each spin's electrons, on a mesh that stands for a supercell 12 Å wide.", "With the spins held as they came out, the Boltzmann equation gives a perfect crystal 64.3 μΩ cm from phonons at 300 K, as the inverse of its mean conductivity. It is 132 in the plane of a and b, and 31.7 along c. The mean free path, weighted by the current, is 15.5 nm.", "Carriers, in PBEsol: those of the majority spin have a plasma energy of 0.64 eV and 2.41 states per eV per atom, with λ = 0.17 and λ_tr = 0.17. Those of the minority have a plasma energy of 1.23 eV and 0.12 states per eV per atom, with λ = 0.084 and λ_tr = 0.092. λ_tr counts each collision by how much it turns the current.", "By Ziman's formula, each spin's conductivity goes as its plasma energy squared over λ_tr. If only phonons scatter, and no collision flips a spin, the current's spin polarisation is then −74%.", "By Drude's formula, the resistivity is scaled from the plasma energies on the Fermi surface's mesh to the converged ones. On half as many points along each axis of that mesh, it differs by up to 24%. For a spin that carries much of the current, the density of states on the mesh for the Fermi surface is 16% below the converged one, so λ is probably about as much too low. The phonons' own mesh wasn't refined.", "The remaining notes are on the crystal's structure and ground state.", "The ground state's moments on uranium are the spins alone, without the orbital moments that spin–orbit coupling brings. The real moments on uranium, and their order, may be quite different, and in many such metals they vanish.", "Spin–orbit coupling takes the ground state's density of states at the Fermi level from 0.53 to 0.64 per eV per atom."], "on_the_method": {"known_error": "It leaves out magnons and disorder of the spins, and in our tests it gave 0.24 to 0.79 times the measured resistivities of seven magnets that are ordered at 300 K, and Fe's current a polarisation of 21%, against 77% measured in a film (arXiv:2412.20531), but no crystal in those tests has f electrons among its bands. Those runs had passed the checks that this one failed."}}, "run_times": {"this_property": ["PBEsol single point (18 atoms, 36 k-points, spin-polarised): 31 s on 4 vCPUs (Intel Xeon).", "PBEsol single point (18 atoms, 324 k-points, spin-polarised): 13 s on 16 vCPUs (AMD EPYC).", "PBEsol relaxation (18 atoms, 96 k-points, spin-polarised, 6 steps): 3.0 min on 16 vCPUs (Intel Xeon).", "PBEsol DFPT electron–phonon coupling with its ground state and Boltzmann resistivity (18 atoms, 6×6×6 k-mesh, 2×2×2 q-mesh, 14×14×14 fine k- and q-mesh, spin-polarised): 5.2 h on 60 vCPUs (Intel Xeon).", "Together these used 315 vCPU-hours."]}}